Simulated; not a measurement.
{"formula": "SrAuCrTe3", "space_group": "P2_1/m", "property": "magnetic ground state among collinear orders", "method": {"name": "r²SCAN+rVV10", "program": "dft", "known_error": "On metals of V to Ni other than oxides and halides in our tests, it told rightly whether a magnet has a net moment or is an antiferromagnet in 82 of 96, made strong magnets' net moments 14% too large on average, and gave moments to 13 of 22 that have no magnetic order. Its competing phases and elements may have used any of our builds. Put on one zero, their energies agreed within 0.13 meV per atom in nine of ten, but about one magnetic run in fifty ended in another state."}, "notes": ["The moments are spins alone, and a site's is that within a sphere whose radius is about 0.4 of its atom's shortest bond.", "A label such as Te1 counts that element's sites, in the structure's order.", "The values with spin–orbit coupling rest on a further run, with no atom moved and the spins started along c. All the others leave it out.", "Plain r²SCAN's moments in the antiferromagnetic metals that we tested were about right where the measured ones are large, but 1 to 2 μB too high where those are about 2 μB or less. Plain r²SCAN also gives moments, small or large, to many metals that have no magnetic order."], "caution": "Some of these results are doubtful; see the notes after them.", "structure": {"cell": {"a": 8.181, "b": 4.237, "c": 9.631, "beta": 101.91}, "sites": [["Sr", "2e", 0.1875, 0.25, 0.2715], ["Au", "2e", 0.0734, 0.25, 0.5857], ["Cr", "2e", 0.662, 0.25, 0.1511], ["Te", "2e", 0.1204, 0.25, 0.8788], ["Te", "2e", 0.5629, 0.25, 0.8607], ["Te", "2e", 0.7082, 0.25, 0.4509]], "relaxed_in": "r²SCAN+rVV10", "starting_structure": "a calculated one from the Open Quantum Materials Database"}, "values": {"magnetic_order": "antiferromagnetic", "kind_of_order_is_decided_in_this_method": true, "net_moment_μB_per_formula_unit": 0.0, "site_moments_μB": {"Cr": [3.24, -3.24], "Te1": [0.09, -0.09], "Te2": [0.16, -0.16], "Te3": [0.04, -0.04]}, "with_spin_orbit": {"sizes_of_spin_moments_μB": {"Cr": 3.25, "Te": {"from": 0.04, "to": 0.16}}}, "without_it_on_the_same_k_points": {"sizes_of_spin_moments_μB": {"Cr": 3.24, "Te": {"from": 0.04, "to": 0.16}}}, "list_of_orders": [{"order": "the ground state's order (spins opposed in none of the Cr–Cr pairs at 4.10 Å, all at 7.08 Å and none at 8.00 Å)", "energy_meV_per_magnetic_atom": -4.8}, {"order": "spins opposed in none of the Cr–Cr pairs at 4.10 Å, all at 7.08 Å and all at 8.00 Å", "energy_meV_per_magnetic_atom": -2.6}, {"order": "spins opposed in none of the Cr–Cr pairs at 4.10 Å, none at 7.08 Å and all at 8.00 Å", "energy_meV_per_magnetic_atom": -1.6}, {"order": "parallel spins", "energy_meV_per_magnetic_atom": 0}, {"order": "spins opposed in all of the Cr–Cr pairs at 4.10 Å, none at 7.08 Å and none at 8.00 Å", "energy_meV_per_magnetic_atom": 30}]}, "ground_state": {"method": "r²SCAN+rVV10", "program": "dft", "energy_above_hull_meV_per_atom": 85}, "notes_on_the_results": {"notes": ["By their coarse meshes of k-points, the list's energies can be several meV off.", "Spins are parallel out to 4.24 Å, and opposed in all of the Cr–Cr pairs at 7.08 Å and in none at 7.26 Å. The spins form (100) layers 2.6 to 5.4 Å apart, two up and two down.", "This is the lowest state found from ten collinear starts. The list's distances and energies, per Cr, are from rougher runs with fewer k-points, on the structure relaxed from parallel spins. With the full k-points, and relaxed only where that promised a gain, this state lies 4.5 meV per Cr below parallel spins. Relaxing this order promised next to no gain, so its structure is the one to which the parallel start relaxed. The list leaves out further states, from +13.1 up.", "The ground state's bands, in r²SCAN+rVV10, touch or overlap only slightly, and that functional can close a real gap."]}}